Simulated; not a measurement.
{"formula": "Nb2MnB2", "space_group": "Immm", "property": "altermagnetism and spin splitting", "method": {"name": "r²SCAN", "program": "dft", "known_error": "Its classing of a given order agreed with a second analysis for all 137 antiferromagnets in our tests, so it is as sure as the calculated order and structure."}, "notes": ["The remaining notes are on the crystal's structure and ground state.", "r²SCAN can give a metal moments that are too large, or that the real one lacks, and can choose the wrong order."], "structure": {"cell": {"a": 3.29, "b": 4.797, "c": 7.334}, "sites": [["Nb", "4i", 0, 0, 0.2931], ["Mn", "2b", 0, 0.5, 0.5], ["B", "4g", 0, 0.3091, 0]], "relaxed_in": "r²SCAN", "starting_structure": "a calculated one from the Alexandria database"}, "values": {"is_altermagnet": false, "largest_spin_moment_within_a_sphere_μB": 2.5}, "ground_state": {"method": "r²SCAN", "program": "dft", "energy_above_hull_meV_per_atom": 57, "magnetic_order": "antiferromagnetic"}, "notes_on_the_results": {"notes": ["In the calculated order, spins are parallel out to 3.29 Å, and opposed in all of the Mn–Mn pairs at 4.68 Å and in none at 4.80 Å. The real crystal's pattern can be another.", "It isn't an altermagnet, since a translation takes one spin's atoms to the other's, which makes the two spins' bands the same at every k-point. None of the orders that were searched is one.", "The remaining notes are on the crystal's structure and ground state.", "Another structure of this formula, one built by analogy in space group P4/mbm, lies 12 meV per atom below the crystal."]}}